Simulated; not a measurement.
{"formula": "La2Bi4O9", "space_group": "C2", "property": "surface energy and band edges", "of": {"face": "(1 1 -3)", "terminations": ["O, with LaBi2O3 (out of La2Bi4O8) at 0.29 Å and O at 2.00 Å beneath it as cut", "LaBi2O5 (out of La2Bi4O8), with La2Bi4O8 at 1.96 Å beneath it as cut"]}, "method": {"name": "r²SCAN on a slab", "program": "dft"}, "notes": ["The cut isn't flat, but goes round some atoms.", "The slab's two sides differ, so its energy and stress are their means, and any pair of numbers is in the order of the terminations.", "The slab is bare and stoichiometric. A learned potential (PET-OMat) chose its cut.", "The values leave out spin–orbit coupling.", "The remaining notes are on the crystal's structure and ground state.", "The gap in r²SCAN is typically 20 to 30% too narrow, by our tests."], "caution": "Some of these results are doubtful; see the notes after them.", "structure": {"cell": {"a": 18.259, "b": 4.041, "c": 6.92, "beta": 97.52}, "sites": [["La", "4c", 0.2437, 0, 0.751], ["Bi", "4c", 0.0774, 0.5328, 0.8745], ["Bi", "4c", 0.0857, 0.997, 0.347], ["O", "2a", 0, 0.9271, 0], ["O", "4c", 0.1024, 0.9452, 0.6813], ["O", "4c", 0.1066, 0.5106, 0.2102], ["O", "4c", 0.1959, 0.4992, 0.9106], ["O", "4c", 0.2016, 0.0071, 0.3874]], "relaxed_in": "r²SCAN", "starting_structure": "a calculated one from the Alexandria database", "slab": {"atoms": 135, "thickness_A": 18.0, "surface_cell": {"a": 9.35, "b": 13.96, "gamma": 75.5}}}, "values": {"mean_surface_energy_J_per_m2": null, "ionisation_energy_eV": null, "electron_affinity_eV": null}, "ground_state": {"method": "r²SCAN", "program": "dft", "energy_above_hull_meV_per_atom": 58, "magnetic_order": "none"}, "notes_on_the_results": {"notes": ["As cut, the slab has an electric field inside, from a polar cut or from charge that passes between its sides, and it wasn't relaxed. Another termination of this face needn't have one. Such a field tilts a slab's levels, and makes its energy depend on its thickness. So its figures are unreliable, and none is given as a value.", "The cut breaks 6.3 Bi–O (2.22 to 2.70 Å) and 6.3 La–O (2.48 to 2.53 Å) bonds per nm², besides 2.4 Bi–O (2.79 to 3.01 Å) contacts, for the two new faces together."], "on_the_method": {"known_error": "None applies, since it gives no value."}}, "run_times": {"this_property": ["The learned potential PET-OMat, first guess at the structure, which DFT may not use (15 atoms): 10 s on 4 vCPUs (AMD EPYC).", "The learned potential PET-OMat, screening and relaxations of candidate slabs, 6 runs (at most 128 atoms): from 2.1 min (1 face) to 9.0 min (16 faces) on 16 vCPUs, summing to 24 min.", "r²SCAN single point, 21 runs: from 19 s (30 atoms, 42 k-points) to 16 min (150 atoms, 24 k-points, cell with vacuum) on 16 vCPUs, summing to 73 min.", "r²SCAN single point, 8 runs: from 23 s (15 atoms, 50 k-points) to 67 s (30 atoms, 10 k-points, cell with vacuum) on 4 vCPUs (AMD EPYC), summing to 4.5 min.", "r²SCAN single point (180 atoms, 20 k-points, cell with vacuum): 11 min on 32 vCPUs (AMD EPYC).", "r²SCAN relaxation in a fixed cell, 3 runs (cell with vacuum): from 27 s (30 atoms, 8 k-points, 6 steps) to 3.1 min (120 atoms, 4 k-points, 8 steps) on 16 vCPUs (AMD EPYC), summing to 4.2 min.", "r²SCAN single point with band energies (45 atoms, 10 k-points, bands at 24 k-points, cell with vacuum): 75 s on 16 vCPUs (AMD EPYC).", "r²SCAN single point with band energies, 2 runs (15 atoms, bands at 1 k-point): 13 s (30 k-points) and 16 s (48 k-points) on 4 vCPUs (AMD EPYC).", "HSE06 single point with band energies (15 atoms, 48 k-points, bands at 1 k-point): 82 s on 16 vCPUs (Intel Xeon).", "HSE06 single point (30 atoms, 3 k-points, cell with vacuum): 3.1 min on 16 vCPUs (AMD EPYC).", "Together these used 35 vCPU-hours.", "These runs were for 8 cuts of its faces together."]}}